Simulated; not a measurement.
{"formula": "SrLa4Co2", "space_group": "P-1", "property": "Bader charges", "method": {"name": "r²SCAN, with Bader's analysis of the density", "program": "our DFT code", "known_error": "In our tests on over 100 crystals, our DFT code's and VASP's mean charges of an element differed by 0.01 e in the median, and by about 0.3 e at most, in perchlorates, where our DFT code's match a calculation with all the electrons."}, "notes": ["A Bader charge is not an oxidation state: in a salt it's usually smaller, and in an alloy it also counts how the atoms share the space.", "Our own script averages the atoms' charges, and gives any maximum of the density on a bond between two like atoms of a non-metal or metalloid to those atoms.", "Electrons between the atoms, as in an electride, count as an atom's unless the density has a maximum there.", "The remaining notes are on the crystal's structure and ground state.", "r²SCAN puts the magnetic metals Cr, Fe and Co too low in energy beside many of their compounds, so one that has been made can seem unstable, most of all where that element is among its competing phases."], "caution": "The crystal's structure or ground state is in some doubt; see the notes after the results.", "structure": {"cell": {"a": 4.064, "b": 5.891, "c": 10.314, "alpha": 79.35, "beta": 82.82, "gamma": 86.96}, "sites": [["Sr", "1a", 0, 0, 0], ["La", "2i", 0.1614, 0.1325, 0.6128], ["La", "2i", 0.4132, 0.4388, 0.2719], ["Co", "2i", 0.2259, 0.6458, 0.544]], "relaxed_in": "r²SCAN", "starting_structure": "a calculated one from the Alexandria database"}, "values": {"mean_charges_e": {"Sr": 0.75, "La": 0.46, "Co": -1.31}, "mean_basin_volumes_Å3": {"Sr": 39.7, "La": 39.4, "Co": 21.6}}, "ground_state": {"method": "r²SCAN", "program": "our DFT code", "energy_above_hull_meV_per_atom": 102, "magnetic_order": "antiferromagnetic"}, "notes_on_the_results": {"notes": ["The remaining notes are on the crystal's structure and ground state.", "The crystal's relaxation began in space group C2/m with 7 atoms in the primitive cell, and didn't keep that symmetry.", "DFT often gives a metal weak moments that the real one lacks, so this one's may not be real.", "Against the structure on which the magnetic orders were first compared, the lowest one's relaxation strains the crystal by up to 18.5% and shifts atoms by up to 0.91 Å."]}, "run_times": {"this_property": ["Our DFT code, r²SCAN single point with Bader charges, 2 runs (14 atoms, 192 k-points, spin-polarised): 8.7 to 12 min each on 16 vCPUs (AMD EPYC)."]}}